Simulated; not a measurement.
{"step": "Ru(tmm)(CO)3* → Ru(CO)3* + tmm*", "covered_by": "H*, 16 in the cell, or 10.1 a nm²", "abbreviations": {"tmm": "trimethylenemethane, C4H6"}, "face": "Ru(0001)", "about": "Part of a network of reactions for the thermal atomic layer deposition of Ru on itself. The slab was cut from the crystal at rev-vdW-DF2's lattice (a = 2.711, c = 4.276 Å), and is 6.4 Å thick, with its lowest 50% of atoms held. In rev-vdW-DF2's tests of this slab with Cl, CO and an adatom, a finer k-mesh than the energies' moved an energy of adsorption by up to 0.01 eV (0.5%), a wider cell (where the site was the same) by 0.01 eV (0.6%), and more held layers by 0.07 eV (3.3%), where the percentages are of those energies' mean size.", "method": "Plane-wave PAW DFT in our DFT code. rev-vdW-DF2 made the structures and vibrations, from starts that learned potentials proposed, and r²SCAN+rVV10, optB88-vdW and RPBE are single points on those structures. optB88-vdW is close kin to rev-vdW-DF2, so their agreement shows little. RPBE has no dispersion, so it binds large fragments too weakly, to the slab and to each other. A star marks what is adsorbed. Energies are electronic, with no zero-point energy unless they say so. PET-MAD ran with D3 dispersion. The slab is Ru100, with its lowest 50 atoms held, in a cell of 1.59 nm² by 25 Å, with a dipole correction. Its k-mesh is 2×2 shifted for structures and 3×3 shifted for energies, which are extrapolated from a Gaussian smearing of 0.2 eV. Each energy had a search for lower electronic states. rev-vdW-DF2's also tested for a magnet, and the other methods have spin only where it found one. In a bond or a structure the slab's atoms are marked (s) and the layer's (l), and z is from the slab's highest atom under the layer alone. Atoms count as bonded within 1.22 times the sum of their covalent radii plus 0.1 Å, and hollows of different stacking aren't told apart. Wavenumbers are with the slab held still, so by the reduced mass the stretch of a bond to one of its atoms is too low, by up to about half where that atom is much the lighter. The layer is held still too, so the stretch of a heavy atom's bond to one of its light atoms can be several times too low. The layer's copies are spectators, and whatever the equation names is added to them. Every structure has that same count, which stay whole on the slab but are arranged anew, and its energy is taken against the layer alone, as its own search arranged it, which needn't be the lowest way. What is added can squeeze the spectators into the rest of a small cell, which can cost more than on a wide face at this coverage. Only a metal atom that is added, bare or in a complex, may bond to spectators, and not if one of its ligands is their like. Any other bond to one counts as another species, and so as another step. Whether such a layer would form, or last at a process's temperature, isn't tested here. Each reactant and product is at its lowest found, in a cell of its own with the whole layer. But Ru(tmm)(CO)3* was sought by landing the free molecule, so a lower form may lie behind a barrier. A path may pass through such a form, and the values still count from the given one.", "the_layer_alone_in_rev-vdW-DF2": {"copies_by_their_bonds": {"H to 3 Ru": 16}}, "search": "The learned potential PET-MAD began 64 scans, tried tops in 224 further arrangements of the spectators, and refined the lowest. DFT tried 2 of its lowest paths, and a lower one may exist. Moves between sites, of the spectators too, are taken to be faster than the step.", "known_errors": ["Against 15 barriers of small molecules on Ru, Rh, Ir and NiAl, derived from measurements (three are those of functionals that match molecular beams, one of them RPBE), the mean absolute error was 0.41 eV (46% of the mean size) in rev-vdW-DF2, 0.50 (55%) in r²SCAN+rVV10, 0.35 (39%) in optB88-vdW and 0.16 (18%) in RPBE. On average rev-vdW-DF2 put the 7 from the gas 0.56 eV (77%) too low, the 5 splittings on the surface 0.29 eV (31%) too low and the 3 recombinations 0.28 eV (22%) too high. In rev-vdW-DF2, 29 differences between them of over 0.2 eV (0.87 on average) were 58% off, and 86% had the right sign. So rev-vdW-DF2 missed our pass mark (0.2 eV and 25%, with differences under 50% off and 85% right in sign). RPBE met it. Trends between faces are barely tested. No measured case had a halogen, a precursor or a large ligand, or was on Mo or a silicide.", "In all 26 whole reactions that were checked against tabulated enthalpies (of metal halides, carbonyls and RuO₄), all four methods put the way from the gaseous precursor to the film too far uphill, by a mean 1.6 to 1.9 eV a molecule (47% to 57% of the mean size). Their spread doesn't show this error, and how it's shared among the steps is unknown.", "That check is of clean faces. Among spectators only two values were checked, water's binding among O on Ru and CO's barrier to burning among O on Rh (with 0.44 of a layer, against the measured 0.5), and the mean absolute error was 0.18 eV (20% of the mean size) in rev-vdW-DF2, 0.33 (37%) in r²SCAN+rVV10, 0.18 (21%) in optB88-vdW and 0.27 (30%) in RPBE. These are too few for a pass.", "A lower arrangement may exist. A fragment that is no step's reactant has seldom had such a start.", "Of 161 random states and tops on covered faces, a search twice as long from another seed found one lower by over 0.1 eV for 29 (18%), by 1.12 eV at most, and only a higher one for 25. It found one for 1 of the 2 that had none.", "In 14 random cases with no spin in the narrower cells, VASP's r²SCAN+rVV10 gave the saddles' heights over their two ends within 0.008 eV of this program's on average (1.0% of their mean size), and 0.04 eV at worst."], "outcome": "The top is a saddle that was converged on DFT's forces, with a negative curvature along its mode. DFT relaxations from its two sides gave the structures before and after it. Those could stop at 0.05 eV/Å, so either may be a shelf and no true minimum. It's the highest point of a path of several stages, not all of which DFT followed. The reactants are still whole on both sides of this saddle, so it only changes how they're bound. ", "top_above_the_reactants_eV": {"covered": {"rev-vdW-DF2": 0.43, "r²SCAN+rVV10": 0.44, "optB88-vdW": 0.53, "RPBE": 0.67, "range": "0.24 eV, 46% of their mean size (0.10 eV without RPBE)"}, "clean": {"rev-vdW-DF2": 0.41, "r²SCAN+rVV10": 0.39, "optB88-vdW": 0.49, "RPBE": 0.68}}, "top_above_the_free_molecule_eV": {"covered": {"rev-vdW-DF2": -2.28, "r²SCAN+rVV10": -2.81, "optB88-vdW": -2.04, "RPBE": 0.33, "range": "3.14 eV, 168% of their mean size (0.77 eV without RPBE)", "signs": "differ, but only by RPBE's"}, "clean": {"rev-vdW-DF2": -2.99, "r²SCAN+rVV10": -3.6, "optB88-vdW": -2.72, "RPBE": -0.39}}, "rise_of_the_top_from_the_clean_face_eV": {"rev-vdW-DF2": 0.71, "r²SCAN+rVV10": 0.79, "optB88-vdW": 0.68, "RPBE": 0.72, "range": "0.11 eV, 15% of their mean size (0.11 eV without RPBE)", "signs": "agree"}, "entrance": "PET-MAD pressed the molecule through the layer onto the slab and lifted it off in several ways, and DFT relaxed only the highest point of the lowest one or two, with the height of its centre held and springs that keep its bonds from stretching far, which can raise it. A point whose layer then moved by over 0.8 Å is passed over, so the easiest way in may be lower. It lay 3.2 Å from the slab, and at -0.28 eV against the free molecule in rev-vdW-DF2. So no clear barrier over the gas was seen, but the potential may hide one further in.", "rates": {"about": "By transition-state theory, at kT/h over the highest in free energy of the top and the two sides, with no tunnelling, diffusion or count of equivalent paths. Where two fragments meet, a constant is per site, and is to be multiplied by both coverages. The adsorbate's atoms vibrate harmonically on a rigid slab, with imaginary modes and those under 50 cm⁻¹ raised to that, which understates the entropy of what is loosely bound. They leave out the layer's own vibrations and the entropy of its arrangements. The products apart have no energy here, so no rise to them is counted.", "°C": [200, 300, 400], "forward": {"rev-vdW-DF2_zero_point_change_to_the_top_eV": -0.08, "rev-vdW-DF2_prefactor_over_the_top_at_300_°C_per_s": "3.3e+12", "log10_rate_constant_per_s": {"rev-vdW-DF2": [8.7, 9.4, 9.9], "r²SCAN+rVV10": [8.7, 9.4, 9.9], "optB88-vdW": [7.6, 8.5, 9.1], "RPBE": [6.1, 7.3, 8.1], "range": [2.6, 2.1, 1.8], "range_without_RPBE": [1.1, 0.9, 0.8]}}, "from_the_gas": {"about": "Of an ideal gas that is trapped at every collision, and then either leaves or takes this step, on 15 sites a nm². It assumes a free way to where the path begins, which may be a ready hole in the layer, so the real chance may be orders of magnitude lower.", "collisions_per_site_and_s_at_10_Pa": [5200.0, 4700.0, 4400.0], "log10_chance_per_collision_if_the_way_in_is_free": {"rev-vdW-DF2": [0.0, 0.0, 0.0], "r²SCAN+rVV10": [0.0, 0.0, 0.0], "optB88-vdW": [0.0, 0.0, 0.0], "RPBE": [-8.6, -8.1, -7.7], "range": [8.6, 8.1, 7.7], "range_without_RPBE": [0.0, 0.0, 0.0]}}}, "in_rev-vdW-DF2": {"apart": {"Ru(tmm)(CO)3*": "Ru to 3 Ru; C to 3 Ru; C to 1 Ru (×2)"}, "along_the_path": {"before": {"eV_against_the_top_on_the_structures_mesh": -0.51, "parting_Ru1–C9_Å": 2.21, "bonded": "Ru to 3 Ru; C to 2 Ru; C to 3 Ru; O to 1 Ru; C to 1 Ru"}, "top": {"eV_against_the_top_on_the_structures_mesh": 0.0, "parting_Ru1–C9_Å": 2.18, "bonded": "Ru to 3 Ru; C to 2 Ru; H to 1 Ru (×2); C to 1 Ru (×2); C to 3 Ru; O to 1 Ru"}, "after": {"eV_against_the_top_on_the_structures_mesh": -0.37, "parting_Ru1–C9_Å": 2.14, "bonded": "Ru to 3 Ru; C to 2 Ru; H to 1 Ru; C to 1 Ru (×2); C to 3 Ru; O to 1 Ru"}}, "at_the_top": {"bonds_to_the_slab_Å": {"Ru1–Ru(s)": [2.65, 2.71, 2.96], "C2–Ru(s)": [2.18, 2.4], "H3–Ru(s)": [1.95], "C6–Ru(s)": [2.49], "H7–Ru(s)": [2.0], "C14–Ru(s)": [2.07, 2.1, 2.35], "O15–Ru(s)": [2.23], "C16–Ru(s)": [2.04]}, "own_bonds_Å": {"C2–H3": 1.15, "Ru1–C5": 2.29, "C2–C5": 1.48, "C5–C6": 1.43, "Ru1–C9": 2.18, "C5–C9": 1.43, "Ru1–C12": 1.89, "C12–O13": 1.15, "Ru1–C14": 2.21, "C14–O15": 1.25, "Ru1–C16": 2.0, "C16–O17": 1.2}, "bader_charge_e": -0.98, "bader_charges_e": {"Ru1": 0.61, "C2": -0.25, "C5": -0.05, "C6": -0.2, "C9": -0.12, "C12": 0.96, "O13": -1.1, "C14": 0.4, "O15": -1.05, "C16": 0.69, "O17": -1.11}, "work_function_eV": {"the_layer_alone": 5.28, "with_it": 4.98}, "wavenumbers_cm-1": "126i 47 58 73 92 96 124 152 171 180 196 199 255 278 334 367 384 390 401 406 441 456 473 481 489 528 582 607 689 782 851 900 941 969 1011 1073 1181 1256 1284 1345 1375 1413 1447 1688 1994 2421 2579 2925 3030 3083 3110", "to_the_nearest_spectators_Å": ["H3–H(l) 2.09", "H7–H(l) 2.14", "H4–H(l) 2.47"], "structure_Å": "Ru1 0.00 0.00 2.21; C2 2.71 -1.78 1.83; H3 2.99 -2.89 1.89; H4 3.57 -1.24 2.26; C5 1.51 -1.65 2.69; C6 0.43 -2.54 2.42; H7 0.74 -3.53 1.98; H8 -0.40 -2.65 3.12; C9 1.42 -0.66 3.72; H10 2.29 -0.01 3.87; H11 0.89 -0.92 4.63; C12 -0.93 0.62 3.72; O13 -1.48 1.06 4.64; C14 -2.07 -0.04 1.44; O15 -3.00 -0.57 2.07; C16 0.88 1.78 1.95; O17 1.42 2.63 2.60; Ru(s) -0.94 -0.93 -0.09; Ru(s) 1.79 -0.93 0.04; Ru(s) 0.43 1.49 -0.02; Ru(s) 3.06 -3.24 -0.03; Ru(s) 0.35 -3.23 0.03; Ru(s) -3.68 -0.90 -0.03; Ru(s) -2.29 1.45 0.02; H(l) 4.49 -4.06 1.01; H(l) -1.07 -4.09 0.99; H(l) 4.45 0.73 1.03"}}, "notes": ["On the clean face, the reactants are still whole on both sides of the saddle, so it only changes how they're bound."], "doubts": ["Some of these results are doubtful; see the notes after them."], "notes_on_the_results": {"doubts": ["In rev-vdW-DF2 1 of 5 starts of Ru(tmm)(CO)3* didn't stay as they were. The lowest of those became Ru(tmm)(CO)2* + CO*, 0.29 eV below the given state, which may be short-lived.", "In rev-vdW-DF2 1 of 5 starts of Ru(tmm)(CO)3* on the clean face didn't stay as they were. The lowest of those became Ru(tmm)(CO)2* + CO*, 0.20 eV below the given state, which may be short-lived."]}, "run_times": ["a search for a fragment's layers with the learned potential PET-MAD (138 atoms): 2,236 s on 16 vCPUs (AMD EPYC).", "anneals by molecular dynamics, and relaxations with a learned potential, and not DFT (116 atoms): 110 s on one shared H100.", "relaxations with a learned potential, and not DFT (116 atoms): 1 s on one shared H100.", "rev-vdW-DF2 relaxation of a slab in our DFT code, 5 runs (116 atoms): 65 to 98 s each on 16 vCPUs (AMD EPYC).", "rev-vdW-DF2 single point on a slab in our DFT code, with a search for lower electronic states, 3 runs (116 atoms): 39 to 776 s each on 16 vCPUs (AMD EPYC).", "a search for a fragment's poses with the learned potential PET-MAD (117 atoms): 906 s on 16 vCPUs (AMD EPYC).", "a search for a step's saddles with the learned potential PET-MAD, 3 runs (117 to 133 atoms): 2,198 to 8,067 s each on 16 vCPUs (AMD EPYC).", "a search for a fragment's poses among spectators with the learned potential PET-MAD (133 atoms): 1,106 s on 16 vCPUs (AMD EPYC).", "rev-vdW-DF2 search for a saddle and its ends in our DFT code, with the learned potential PET-MAD choosing the steps (133 atoms): 11,774 s on 16 vCPUs (AMD EPYC).", "r²SCAN+rVV10 single point on a slab in our DFT code, with a search for lower electronic states, 2 runs (116 to 133 atoms): 365 to 533 s each on 16 vCPUs (AMD EPYC).", "optB88-vdW single point on a slab in our DFT code, with a search for lower electronic states, 2 runs (116 to 133 atoms): 90 to 176 s each on 16 vCPUs (AMD EPYC).", "RPBE single point on a slab in our DFT code, with a search for lower electronic states, 2 runs (116 to 133 atoms): 61 to 135 s each on 16 vCPUs (AMD EPYC).", "a run of our DFT code that needed more memory (133 atoms): 1,053 s on 16 vCPUs (AMD EPYC).", "rev-vdW-DF2 single point on a slab in our DFT code, with a search for lower electronic states (133 atoms): 817 s on 32 vCPUs (Intel Xeon).", "rev-vdW-DF2 force constants of an adsorbate by finite differences in our DFT code, 3 runs (133 atoms): 1,562 to 2,188 s each on 16 vCPUs (AMD EPYC)."]}